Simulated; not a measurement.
{"formula": "Ti4GeSe8", "space_group": "R-3m", "property": "magnetic ground state among collinear orders", "method": {"name": "r²SCAN", "program": "dft", "known_error": "On metals with no moment on V to Ni or in an f shell in our tests, it told rightly whether a magnet has a net moment or is an antiferromagnet in 4 of 7, gave moments to 7 of 18 that have no magnetic order, and made weak magnets' moments several times too large. Its competing phases and elements may have used any of our builds. Put on one zero, their energies agreed within 0.13 meV per atom in nine of ten, but about one magnetic run in fifty ended in another state."}, "notes": ["The moments are spins alone, and a site's is that within a sphere whose radius is about 0.4 of its atom's shortest bond.", "A label such as Ti1 counts that element's sites, in the structure's order.", "The polarisation is averaged over about 0.1 eV.", "Without a U, r²SCAN can turn an insulating sulfide or selenide with moments into a metal, as r²SCAN did GaV₄S₈ in our tests, though most such metals had no gap in HSE06 either.", "r²SCAN can give a metal moments that are too large, or that the real one lacks, and can choose the wrong order."], "caution": "Some of these results are doubtful; see the notes after them.", "structure": {"cell": {"a": 7.207, "c": 19.749}, "sites": [["Ti", "3a", 0, 0, 0], ["Ti", "9e", 0.5, 0, 0], ["Ge", "3b", 0, 0, 0.5], ["Se", "6c", 0, 0, 0.2576], ["Se", "18h", 0.1663, 0.8337, 0.078]], "relaxed_in": "r²SCAN", "starting_structure": "a calculated one from the Alexandria database"}, "values": {"magnetic_order": "ferromagnetic", "kind_of_order_is_decided_in_this_method": false, "net_moment_μB_per_formula_unit": 1.87, "magnetisation_T": 0.073, "site_moments_μB": {"Ti1": 0.61, "Ti2": 0.35, "Se1": -0.04}, "spin_polarisation_at_fermi_level_percent": 73, "list_of_orders": [{"order": "parallel spins", "energy_meV_per_magnetic_atom": 0}, {"order": "spins opposed in none of the Ti1–Ti2 pairs at 6.24 Å and all at 6.90 Å", "energy_meV_per_magnetic_atom": 2.6}, {"order": "spins opposed in all of the Ti1–Ti2 pairs at 6.24 Å and all at 6.90 Å (0.2 to 0.5 μB on only half of the Ti)", "energy_meV_per_magnetic_atom": 10.9}, {"order": "spins opposed in all of the Ti1–Ti2 pairs at 6.24 Å and all at 6.90 Å (0.2 to 0.6 μB on only half of the Ti)", "energy_meV_per_magnetic_atom": 10.9}]}, "ground_state": {"method": "r²SCAN", "program": "dft", "energy_above_hull_meV_per_atom": 73}, "notes_on_the_results": {"notes": ["By their coarse meshes of k-points, the list's energies can be several meV off.", "The magnetic order is undecided, since the lowest states are too close to rank with confidence. One of them has opposed spins and no net moment, and the values are for another.", "This is the lowest state found from ten collinear starts. The list's distances and energies, per Ti, are from rougher runs with fewer k-points, on the structure relaxed from parallel spins. With the full k-points, and relaxed only where that promised a gain, the best other state lies 2.6 meV per Ti higher. The list leaves out further states, from +11.4 up.", "It isn't a half-metal: the minority spin has a gap of 0.34 eV, but the Fermi level lies 0.13 eV above it."]}}